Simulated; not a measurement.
{"formula": "Ir2CuZn8", "space_group": "Immm", "property": "optical response and colour of a metal", "method": {"name": "r²SCAN", "program": "dft", "known_error": "In our tests on 21 metals, its reflectance near 633 nm missed the measured one by 4 percentage points in the median, but by 19 to 28 in copper, TiN and AuAl₂, and in an earlier test by 38 in VN."}, "notes": ["The spectrum is that of independent particles, without local fields or spin–orbit coupling. The free electrons' damping isn't calculated, but taken as 0.1 eV. The transitions between bands are smeared by 0.1 eV, and their lifetimes, which would smooth peaks and dips, are left out.", "A reflectance is a flat surface's at normal incidence, and the colour is that of its mirror reflection in daylight. They and ε are means over polarisations. The film is free-standing and has that mean ε, and the sunlight is AM1.5G. The sphere is far smaller than the wavelength, and a value for a range is a mean over photon energy.", "The lowest plasmon is taken as the first energy at which ε₁ rises through zero with an ε₂ under 2, or under 5 if that zero is sharp. The strongest peak of energy loss can lie far higher. Over 8 eV ε₁ often grazes zero, so the plasmon can be many eV wide, and another zero could have counted. Its energy hasn't been tested against measurement."], "structure": {"cell": {"a": 4.149, "b": 7.061, "c": 10.606}, "sites": [["Ir", "4i", 0, 0, 0.2835], ["Cu", "2a", 0, 0, 0], ["Zn", "4h", 0, 0.178, 0.5], ["Zn", "4j", 0.5, 0, 0.1339], ["Zn", "8l", 0, 0.2991, 0.1484]], "relaxed_in": "r²SCAN", "starting_structure": "a calculated one from the Alexandria database"}, "values": {"unscreened_plasma_energy_of_free_electrons_eV": 5.31, "least_unscreened_plasma_energy_over_polarisations_eV": 4.38, "polarisation_of_plasmon_and_onset": "along a", "lowest_plasmon_eV": 14.83, "interband_onset_eV": null, "reflectance_percent": {"450 nm": 56, "550 nm": 58, "633 nm": 62, "650 nm": 63}, "permittivity_at_633_nm": {"ε1": -8.3, "ε2": 19}, "interband_ε2": {"0.5 eV": 89, "0.75 eV": 53, "1 eV": 32, "1.25 eV": 21, "1.5 eV": 27, "2 eV": 18, "3 eV": 11, "5 eV": 7.6}, "plasmonic_quality_−ε1/ε2_at_633_nm": 0.44, "colour_CIELAB": {"L*": 81, "a*": 1, "b*": 2, "C*": 3}, "sunlight_absorbed_by_an_opaque_piece_percent": 35, "daylight_through_a_10_nm_film_percent": 25, "width_of_hyperbolic_range_eV": 0.0, "absorption_of_a_small_sphere_in_water_um2_per_um3": {"400 to 700 nm": 17, "700 to 1350 nm": 4.9}, "mean_interband_ε2_from_800_to_2500_nm": 40}, "ground_state": {"method": "r²SCAN", "program": "dft", "energy_above_hull_meV_per_atom": 82, "magnetic_order": "none"}, "notes_on_the_results": {"notes": ["The free electrons' plasma energy is 5.31 eV (6.2 along a, 5.1 along b and 4.4 along c). The plasmon is given for light polarised along a, where the crystal conducts best. With the transitions between bands, the lowest plasmon lies at 14.83 eV, where that polarisation's ε₁ rises through zero and ε₂, with the free electrons' part, is 1.1.", "For light polarised along a, the ε₂ of the transitions between bands is already over 1 at 0.3 eV, the lowest energy that is looked at, so no onset is given. A clear window, in which it stays under 1 just above the plasmon, is looked for only where the plasmon lies under 5 eV.", "At 633 nm, by axis, ε is −9.1 + 18i along a, −13 + 22i along b and −2.5 + 16i along c. Depending on the polarisation, it reflects 64% along a, 69% along b and 53% along c, a contrast of 15 points by the unrounded values.", "The absorption of a small sphere of it in water has no strong, clear peak between 0.5 and 5 eV, but rises to 70 μm² per μm³ by 5 eV. The sphere's plasmon needs ε₁ near −3.5 and a small ε₂.", "From 2.80 eV to 3.50 eV, ε₁ is negative for one polarisation and positive for another, and that is the widest of several such stretches. But to count as hyperbolic it has to be larger in size than ε₂ in both, and no such range is 0.05 eV wide. Within that stretch it comes nearest at 3.24 eV, where ε is −2.4 + 9.4i along a, −4.0 + 9.4i along b and 1.5 + 13i along c."]}, "run_times": {"this_property": ["r²SCAN single point with independent-particle optics (11 atoms, 384 k-points, 96-point k-mesh for the optics, 136 bands, k·p interpolation between the k-points): 3.0 min on 4 vCPUs (Intel Xeon)."]}}